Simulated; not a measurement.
{"formula": "C13H9N4S3", "space_group": "P-1", "property": "orbital make-up of the electronic states", "method": {"name": "r²SCAN+rVV10, with Löwdin's projections of the states", "program": "our DFT code", "known_error": "In our tests on 61 crystals, our DFT code and VASP agreed within 0.05 eV on a centre and 1 point on a share nine times in ten, but another choice of orbitals often changes a share by 10 to 60% of itself, and typically moves a centre by 0.1 eV, or by 0.3 for an early metal's d and 0.7 for a metal's p."}, "notes": ["Our DFT code projects the states on free atoms' orbitals, made orthogonal by Löwdin's method, and our own script averages over energy, so counts and shares are approximate.", "A shell's centre is the mean energy of the middle 80% of its filled states, over all its element's atoms, and its marks are the means around their 10% and 90% points. Its count includes its share of the bonds, so a formally empty shell has one too.", "Energies are from the valence-band top, and states are counted down to −12 eV. A shell may have gaps between its marks, so its centre is a mean and needn't be a level. Weight in a distant band can pull a mark far out, and the centre too.", "The shares of the highest filled and the lowest empty state are means over any states that are degenerate with them. Those within 0.3 eV can differ, since a flatter band nearby can outweigh that state.", "The rest of the states lies in shells that aren't named, such as most elements' outer s, or in no orbital, as between the atoms.", "The remaining notes are on the crystal's structure and ground state.", "r²SCAN+rVV10 can choose the wrong magnetic order, or give one to a crystal that really has none."], "caution": "Some of these results are doubtful; see the notes after them.", "structure": {"cell": {"a": 6.67, "b": 9.437, "c": 9.973, "alpha": 85.29, "beta": 88.13, "gamma": 78.8}, "sites": [["C", "2i", 0.1314, 0.434, 0.1574], ["C", "2i", 0.1331, 0.437, 0.2964], ["C", "2i", 0.17, 0.3027, 0.099], ["C", "2i", 0.1737, 0.3073, 0.377], ["C", "2i", 0.2136, 0.1003, 0.7056], ["C", "2i", 0.21, 0.1722, 0.179], ["C", "2i", 0.2115, 0.1757, 0.3193], ["C", "2i", 0.2497, 0.033, 0.115], ["C", "2i", 0.269, 0.9295, 0.9091], ["C", "2i", 0.2864, 0.8417, 0.6872], ["C", "2i", 0.3123, 0.7832, 0.9637], ["C", "2i", 0.3276, 0.6958, 0.745], ["C", "2i", 0.3394, 0.6674, 0.883], ["H", "2i", 0.081, 0.111, 0.6417], ["H", "2i", 0.099, 0.5347, 0.0944], ["H", "2i", 0.1029, 0.5399, 0.3416], ["H", "2i", 0.171, 0.2989, -0.0093], ["H", "2i", 0.1757, 0.3095, 0.4855], ["H", "2i", 0.1842, 0.1761, 0.7831], ["H", "2i", 0.242, 0.0751, 0.3825], ["H", "2i", 0.3461, 0.1178, 0.6439], ["H", "2i", 0.37, 0.5567, 0.9274], ["N", "2i", 0.2395, 0.0455, 0.9787], ["N", "2i", 0.2561, 0.9536, 0.7711], ["N", "2i", 0.2766, 0.8717, 0.5567], ["N", "2i", 0.2905, 0.9152, 0.1965], ["S", "2i", 0.3176, 0.7301, 0.4677], ["S", "2i", 0.3358, 0.753, 0.1375], ["S", "2i", 0.3605, 0.5668, 0.6286]], "relaxed_in": "r²SCAN+rVV10", "starting_structure": "a measured one from the Crystallography Open Database"}, "values": {"filled_shells": {"C 2p": {"electrons_per_atom": 2.6, "centre_eV": -6.44, "lower_mark_eV": -10.5, "upper_mark_eV": -2.8}, "H 1s": {"electrons_per_atom": 0.7, "centre_eV": -7.03, "lower_mark_eV": -10.6, "upper_mark_eV": -4.6}, "N 2p": {"electrons_per_atom": 3.3, "centre_eV": -5.31, "lower_mark_eV": -9.5, "upper_mark_eV": -2.1}, "S 3p": {"electrons_per_atom": 3.6, "centre_eV": -5.03, "lower_mark_eV": -8.8, "upper_mark_eV": -1.4}}, "shares_within_0.3_eV_of_the_valence_band_top_percent": {"S 3p": 43, "C 2p": 27, "N 2p": 26, "the rest": 3}, "shares_within_0.3_eV_of_the_conduction_band_bottom_percent": {"S 3p": 38, "N 2p": 29, "C 2p": 28, "the rest": 4}, "shares_of_the_highest_filled_state_percent": {"S 3p": 44, "C 2p": 27, "N 2p": 25, "the rest": 3}, "shares_of_the_lowest_empty_state_percent": {"S 3p": 39, "N 2p": 33, "C 2p": 24, "the rest": 4}}, "ground_state": {"method": "r²SCAN+rVV10", "program": "our DFT code", "energy_above_hull_meV_per_atom": 262, "magnetic_order": "antiferromagnetic"}, "notes_on_the_results": {"notes": ["What a shell has below the lowest energy that is counted, as in the 2s bands of N, O and F, is left out, so its count can be short. That limit may run through a band here, so the marks and centres of C 2p and H 1s may depend on it.", "The remaining notes are on the crystal's structure and ground state.", "Its volume ends 6% smaller than in the measured structure from which it began. The calculation leaves out thermal and zero-point expansion.", "Each spin is spread over several atoms or lies between them. The spin density's absolute value adds up to 1.46 μB per formula unit, and the moments within atomic spheres, without their signs, to 0.54. The state that counts as parallel spins has a net moment of 1.00 μB per formula unit, though part of that state's own spin density is opposed, so that its absolute value adds up to 1.49.", "Where a spin is spread over several atoms, as here, the gap in r²SCAN+rVV10 was typically about half of HSE06's in our tests."]}, "run_times": {"this_property": ["Our DFT code, r²SCAN+rVV10 single point with density of states (116 atoms, 45 k-points, 180-point k-mesh for the density of states, spin-polarised): 36 min on 16 vCPUs (Intel Xeon)."]}}